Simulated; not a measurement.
{"material": "amorphous SiO₂/largely crystalline HfO₂ with an oxide layer of 75% Ti and 25% Hg", "family": "dipole layers between amorphous silica and largely crystalline hafnia", "design": {"dopant": "Ti", "codopant": "Hg", "share": 25}, "added_cations_1e14_per_cm2": {"Hg": 1.81, "Ti": 5.44}, "method": "Learned potentials made this structure. NEP89 quenched the two films, and PET-MAD relaxed them, and then, with every mass set to 25 u, melted the middle of the stack at 5000 K, held it at 3200 K for 4.5 ps, cooled it to 1400 K in 9 ps and then to 100 K, and relaxed it. r²SCAN at 500 eV (PAW, Γ point, dipole correction) then relaxed it for up to 12 steps, towards 0.12 eV/Å. Atoms tagged 0 stayed where the potentials put them, and those tagged 2 moved as one body. The undoped stacks' and crystalline oxides' values were calculated beforehand in the DFT code, with the same PAW files. A threshold shift is the vacuum step of a blank, which is the same stack with a layer of HfO₂, less this stack's.", "check_against_measurements": "This method missed its check: for six elements, differences between mean shifts were 0.32 V off, where 0.25 was allowed and predicting no change gives 0.44. That supports a large change's direction, and not its size. The other quantities are unchecked. No measured shift was compared for Hg. Measured with Ti alone, in other stacks: about +0.25 V for 1 nm of its oxide (Maeng et al., Applied Physics Letters 96, 082905, 2010).", "limits": "There is no silicon channel, gate metal or fixed charge, and the layer was put at the interface by hand. The potentials have no explicit long-range electrostatics. PET-MAD's energies favour large dipoles more than r²SCAN's do, so it probably exaggerates differences between layers. The slab's free faces can set its gap. The melt's height is fixed by an assumed volume for each oxide, which the added thickness mostly repeats.", "note": "This is one small glass. Its step scatters from glass to glass by 0.6 to 1.2 V, depending on the layer, so only the mean of many is a prediction. A state's shares are as the DFT code divides it among the atoms, and another division would give other shares.", "zero_of_the_shifts": "The blank only adds HfO₂ to HfO₂, which should shift nothing, yet its vacuum step lies 0.26 ± 0.05 V from that of the stack with no layer, for an unknown cause. So the zero of these shifts is unsure by about that much, and those from the blank were mostly more negative than the measured ones.", "threshold_shift_of_all_cells_V": {"mean": -0.39, "standard_error": 0.068, "cells": 112, "mean_from_the_stack_with_no_layer": -0.12}, "r2SCAN": {"vacuum_step_hafnia_less_silica_eV": -2.438, "slab_gap_eV": 2.79, "highest_filled_state_shares": {"O": 0.95, "Si": 0.03, "Hf": 0.0, "Ti": 0.0, "Hg": 0.01}, "lowest_empty_state_shares": {"O": 0.2, "Si": 0.0, "Hf": 0.03, "Ti": 0.75, "Hg": 0.02}, "threshold_shift_V": 1.691, "largest_force_left_eV_per_angstrom": 0.098, "dopants": {"Hg": {"effective_coordination_number": 2.01, "oxygen_bond_angstrom": 1.994, "share_of_its_oxygens_on_Si": 0.75, "share_of_its_oxygens_on_Hf": 0.25}, "Ti": {"effective_coordination_number": 4.56, "oxygen_bond_angstrom": 1.894, "share_of_its_oxygens_on_Si": 0.33, "share_of_its_oxygens_on_Hf": 0.58}}, "Si_O_Si_bridges": 41, "oxygens_on_one_Si": 14, "O_O_bonds": 0}, "structure_from_the_learned_potentials": {"cell_angstrom": [10.5, 10.5, 29.0], "elements": "O Si Si O Si Si O O O O O O O O Si Si O Si O O Si O Si O O O O O O O O O Si Si Si Si O Si O O O O O O O O O Si Si Si O O Si O Si Si Si O O Si O Si O O O O O O O O Si O O O O Hf O Hf Hf O O Hf O O Hf O O O O O O O O O Hf O O O O Hf Hf O Hf Hf Hf O O Hf O Hf O O Hf Hf Hf O Hf O Hf Hf O Hf O O O O O O O O O O O O Hf O O Hf O O Hf Hf O O O O O Ti Ti Ti O Ti O O Ti O O O O O Hg Ti O O Hg O", "tags": "0011110101001001111010101000011110000011100111111000010001011110000010012121122121112112222211121212122112222122222112121111111221211112222112121111111111111111111111", "positions_angstrom": [[3.792, 8.636, 7.689], [7.759, 6.128, 5.956], [9.803, 1.034, 9.415], [4.939, 8.981, 12.526], [10.263, 8.78, 8.776], [1.166, 9.8, 11.004], [2.529, 9.743, 5.76], [4.099, 5.12, 9.874], [0.84, 8.974, 7.563], [9.439, 7.459, 8.67], [9.82, 1.981, 8.091], [0.315, 0.647, 6.071], [0.5, 8.578, 10.196], [5.934, 2.507, 5.665], [5.158, 8.145, 8.43], [4.359, 9.877, 13.736], [7.1, 2.255, 12.475], [3.118, 1.526, 9.04], [1.956, 4.779, 11.424], [5.305, 6.587, 8.048], [3.493, 1.691, 12.046], [7.894, 6.068, 7.567], [7.992, 7.069, 14.843], [7.062, 10.428, 5.62], [6.57, 2.901, 9.875], [6.581, 5.103, 5.508], [7.075, 1.338, 7.817], [5.059, 8.904, 5.382], [7.426, 7.683, 5.547], [4.968, 8.326, 10.013], [2.68, 9.227, 11.168], [6.492, 0.592, 10.33], [7.333, 1.892, 10.958], [0.003, 4.905, 6.094], [1.467, 10.311, 6.844], [2.9, 5.617, 5.889], [6.392, 8.9, 7.687], [5.436, 4.038, 5.973], [4.029, 3.176, 11.647], [7.791, 8.522, 15.647], [8.899, 1.694, 10.577], [0.161, 3.307, 5.941], [8.515, 2.015, 5.768], [8.2, 7.328, 13.274], [1.059, 7.223, 13.265], [0.739, 0.66, 10.166], [3.362, 0.977, 10.572], [7.429, 2.544, 14.041], [6.079, 1.554, 9.043], [7.073, 1.446, 6.199], [10.377, 5.223, 7.693], [4.625, 1.343, 8.397], [3.629, 8.592, 6.053], [8.933, 5.22, 9.995], [6.535, 8.962, 6.048], [9.963, 1.967, 6.471], [4.356, 5.309, 8.312], [2.061, 1.825, 12.794], [9.2, 5.596, 5.373], [3.126, 4.035, 10.582], [0.5, 9.916, 12.466], [4.043, 8.368, 11.338], [9.298, 10.083, 8.861], [1.372, 5.433, 5.421], [4.016, 4.548, 5.302], [2.956, 5.472, 7.514], [5.168, 4.098, 7.588], [2.117, 0.875, 7.918], [10.458, 9.498, 15.169], [3.246, 7.139, 5.481], [9.157, 5.873, 8.546], [5.238, 9.559, 15.056], [4.26, 7.525, 23.698], [8.791, 3.46, 14.056], [0.762, 10.339, 23.654], [6.211, 10.399, 19.382], [5.826, 3.086, 18.172], [0.762, 3.719, 22.164], [4.262, 8.971, 22.176], [9.929, 1.736, 19.052], [6.014, 5.134, 21.682], [2.617, 5.247, 19.659], [4.292, 9.246, 20.045], [7.764, 1.119, 14.77], [4.261, 3.718, 22.166], [4.256, 4.314, 16.547], [2.131, 7.071, 19.103], [6.014, 10.384, 21.692], [0.761, 5.085, 23.638], [7.759, 10.339, 23.653], [7.764, 5.086, 23.639], [2.512, 5.133, 21.683], [9.91, 6.94, 18.862], [0.997, 3.976, 15.878], [0.841, 2.638, 17.742], [7.759, 2.281, 23.694], [0.75, 9.51, 19.976], [7.759, 7.526, 23.697], [0.785, 4.298, 20.088], [6.011, 6.381, 23.268], [4.009, 7.895, 18.43], [4.26, 2.279, 23.697], [0.762, 8.973, 22.179], [5.916, 4.786, 19.378], [9.357, 10.368, 19.534], [2.512, 2.604, 21.881], [9.512, 7.858, 21.887], [7.762, 8.972, 22.177], [9.51, 10.385, 21.697], [9.464, 4.198, 15.723], [6.011, 7.858, 21.886], [2.511, 10.385, 21.694], [9.511, 6.38, 23.269], [9.51, 1.138, 23.278], [2.511, 6.381, 23.268], [2.507, 9.302, 17.965], [8.102, 2.43, 18.225], [0.762, 2.281, 23.693], [9.584, 5.194, 19.56], [6.011, 1.134, 23.275], [2.129, 1.879, 19.143], [2.632, 0.024, 19.566], [5.764, 8.92, 17.866], [9.78, 4.064, 17.918], [7.505, 1.345, 19.897], [4.463, 1.005, 18.844], [7.827, 4.11, 19.878], [9.51, 2.606, 21.883], [4.266, 10.337, 23.65], [2.323, 4.221, 17.982], [4.262, 5.085, 23.639], [4.471, 6.271, 19.551], [1.505, 6.708, 16.54], [9.126, 6.115, 15.488], [0.755, 8.054, 17.898], [9.512, 5.133, 21.681], [6.01, 2.606, 21.882], [7.76, 3.72, 22.164], [2.512, 7.859, 21.886], [9.884, 9.571, 17.73], [8.853, 10.486, 15.997], [2.511, 1.136, 23.276], [4.118, 3.762, 19.925], [0.762, 7.525, 23.698], [2.844, 5.305, 14.338], [7.705, 3.688, 16.62], [6.208, 3.458, 14.666], [3.911, 2.672, 18.122], [2.309, 6.022, 12.751], [1.072, 8.976, 13.882], [4.305, 7.272, 16.558], [6.05, 4.622, 16.163], [3.61, 6.915, 11.907], [2.669, 1.934, 16.774], [2.43, 5.204, 16.106], [7.645, 0.483, 17.655], [2.644, 3.061, 9.344], [4.454, 0.904, 13.124], [6.491, 6.426, 15.24], [2.81, 9.534, 14.143], [8.598, 6.256, 11.658], [5.812, 8.208, 16.12], [6.47, 5.682, 17.78], [9.823, 1.845, 16.5], [2.404, 1.95, 14.764], [7.752, 9.182, 20.039]]}, "structure_after_r2SCAN": {"cell_angstrom": [10.5, 10.5, 29.0], "elements": "O Si Si O Si Si O O O O O O O O Si Si O Si O O Si O Si O O O O O O O O O Si Si Si Si O Si O O O O O O O O O Si Si Si O O Si O Si Si Si O O Si O Si O O O O O O O O Si O O O O Hf O Hf Hf O O Hf O O Hf O O O O O O O O O Hf O O O O Hf Hf O Hf Hf Hf O O Hf O Hf O O Hf Hf Hf O Hf O Hf Hf O Hf O O O O O O O O O O O O Hf O O Hf O O Hf Hf O O O O O Ti Ti Ti O Ti O O Ti O O O O O Hg Ti O O Hg O", "tags": "0011110101001001111010101000011110000011100111111000010001011110000010012121122121112112222211121212122112222122222112121111111221211112222112121111111111111111111111", "positions_angstrom": [[3.792, 8.636, 7.689], [7.759, 6.128, 5.956], [9.818, 1.046, 9.432], [5.0, 8.955, 12.531], [10.298, 8.777, 8.807], [1.169, 9.813, 11.084], [2.529, 9.743, 5.76], [4.112, 5.104, 9.87], [0.84, 8.974, 7.563], [9.471, 7.451, 8.72], [9.82, 1.981, 8.091], [0.315, 0.647, 6.071], [0.551, 8.597, 10.232], [5.934, 2.507, 5.665], [5.158, 8.145, 8.43], [4.471, 9.936, 13.691], [7.119, 2.357, 12.438], [3.122, 1.526, 9.015], [1.947, 4.769, 11.38], [5.305, 6.587, 8.048], [3.51, 1.682, 11.99], [7.894, 6.068, 7.567], [8.168, 7.299, 14.712], [7.062, 10.428, 5.62], [6.56, 2.937, 9.837], [6.581, 5.103, 5.508], [7.075, 1.338, 7.817], [5.059, 8.904, 5.382], [7.426, 7.683, 5.547], [4.971, 8.406, 9.999], [2.7, 9.265, 11.279], [6.496, 0.64, 10.341], [7.339, 1.956, 10.926], [0.003, 4.905, 6.094], [1.467, 10.311, 6.844], [2.9, 5.617, 5.889], [6.392, 8.9, 7.687], [5.436, 4.038, 5.973], [4.018, 3.178, 11.62], [7.993, 8.738, 15.537], [8.901, 1.738, 10.564], [0.161, 3.307, 5.941], [8.515, 2.015, 5.768], [8.39, 7.561, 13.148], [1.166, 7.207, 13.236], [0.728, 0.672, 10.253], [3.363, 0.96, 10.535], [7.541, 2.724, 13.954], [6.078, 1.57, 9.033], [7.073, 1.446, 6.199], [10.377, 5.223, 7.693], [4.625, 1.343, 8.397], [3.629, 8.592, 6.053], [8.918, 5.217, 9.993], [6.535, 8.962, 6.048], [9.963, 1.967, 6.471], [4.356, 5.309, 8.312], [2.086, 1.772, 12.76], [9.2, 5.596, 5.373], [3.122, 4.026, 10.546], [0.55, 9.868, 12.591], [4.073, 8.404, 11.333], [9.331, 10.08, 8.908], [1.372, 5.433, 5.421], [4.016, 4.548, 5.302], [2.956, 5.472, 7.514], [5.168, 4.098, 7.588], [2.117, 0.875, 7.918], [10.759, 9.355, 15.408], [3.246, 7.139, 5.481], [9.157, 5.873, 8.546], [5.444, 9.784, 14.972], [4.382, 7.952, 23.545], [8.882, 3.672, 13.9], [0.884, 10.767, 23.5], [6.327, 10.731, 19.236], [6.012, 3.404, 18.133], [0.884, 4.147, 22.01], [4.384, 9.398, 22.023], [10.046, 2.087, 18.893], [6.136, 5.562, 21.528], [2.734, 5.629, 19.481], [4.395, 9.606, 19.88], [7.94, 1.339, 14.722], [4.383, 4.146, 22.012], [4.451, 4.55, 16.499], [2.239, 7.393, 18.764], [6.136, 10.812, 21.538], [0.883, 5.512, 23.485], [7.881, 10.766, 23.499], [7.886, 5.513, 23.485], [2.634, 5.56, 21.529], [10.088, 7.22, 18.468], [1.142, 4.218, 15.718], [0.991, 2.941, 17.605], [7.881, 2.708, 23.541], [0.884, 9.945, 19.9], [7.881, 7.953, 23.543], [0.906, 4.706, 19.928], [6.133, 6.808, 23.115], [4.102, 8.26, 18.247], [4.382, 2.706, 23.543], [0.884, 9.4, 22.025], [6.046, 5.16, 19.23], [9.48, 10.738, 19.422], [2.634, 3.032, 21.728], [9.634, 8.286, 21.733], [7.883, 9.399, 22.024], [9.632, 10.812, 21.543], [9.618, 4.409, 15.542], [6.133, 8.285, 21.732], [2.633, 10.813, 21.54], [9.633, 6.807, 23.115], [9.632, 1.565, 23.124], [2.633, 6.808, 23.115], [2.584, 9.656, 17.778], [8.189, 2.797, 18.162], [0.883, 2.708, 23.54], [9.722, 5.566, 19.343], [6.133, 1.561, 23.122], [2.266, 2.236, 19.031], [2.72, 0.363, 19.409], [5.926, 9.233, 17.741], [9.9, 4.346, 17.754], [7.626, 1.672, 19.78], [4.594, 1.338, 18.676], [7.966, 4.488, 19.746], [9.632, 3.033, 21.729], [4.387, 10.764, 23.497], [2.44, 4.559, 17.827], [4.384, 5.512, 23.485], [4.588, 6.641, 19.353], [1.734, 6.971, 16.178], [9.297, 6.324, 15.339], [0.873, 8.381, 17.438], [9.634, 5.56, 21.527], [6.132, 3.033, 21.729], [7.882, 4.148, 22.01], [2.634, 8.286, 21.733], [9.999, 9.9, 17.673], [9.076, 10.748, 15.954], [2.633, 1.563, 23.123], [4.237, 4.148, 19.771], [0.883, 7.953, 23.544], [3.095, 5.346, 14.196], [7.865, 3.924, 16.466], [6.328, 3.661, 14.581], [4.068, 3.009, 17.99], [2.398, 6.015, 12.66], [1.246, 8.903, 13.942], [4.501, 7.544, 16.435], [6.219, 4.884, 16.008], [3.671, 6.913, 11.803], [2.837, 2.243, 16.664], [2.599, 5.412, 15.941], [7.833, 0.826, 17.525], [2.634, 3.054, 9.32], [4.519, 0.93, 13.036], [6.668, 6.659, 15.095], [2.955, 9.542, 14.171], [8.689, 6.357, 11.6], [6.031, 8.452, 16.04], [6.668, 5.968, 17.615], [10.152, 2.018, 16.279], [2.486, 2.069, 14.69], [7.868, 9.539, 19.901]]}, "run_times": ["melt and quench of 2 cells with the learned potential PET-MAD, 64 runs (166 atoms): 3,304 to 5,383 s each on 4 vCPUs (AMD EPYC, Intel Xeon).", "r²SCAN relaxation, 123 runs (166 atoms): 114 to 1,283 s each on 16 vCPUs (AMD EPYC, Intel Xeon).", "HSE06 single point, 4 runs (166 atoms): 434 to 530 s each on 16 vCPUs (AMD EPYC)."]}